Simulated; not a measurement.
{"formula": "C30H24N4O2", "space_group": "P1", "property": "spin–orbit splittings at the band edges", "method": {"name": "r²SCAN with spin–orbit coupling", "program": "dft", "known_error": "In our tests on 11 semiconductors with no atom heavier than tellurium, r²SCAN's split-off energies were typically 5% under the measured ones (in Carrier and Wei, arXiv:cond-mat/0403409), while its gaps are usually too narrow, and its spin splittings have had only one test against measurement (Sakano et al., arXiv:1205.3005)."}, "notes": ["The bands, and so the gap, were made self-consistent with spin–orbit coupling, with no atom moved.", "Coordinates of k are in the reciprocal axes of the conventional cell.", "The remaining notes are on the crystal's structure and ground state.", "In a crystal of molecules, the gap in r²SCAN+rVV10 was typically 35 to 45% narrower than by G₀W₀ in our tests."], "values": {"r²SCAN_gap_without_the_coupling_eV": 2.5, "r²SCAN_gap_with_the_coupling_eV": 2.5, "valence_top_at": "zone-boundary point k = (0.5, 0, −0.5)", "conduction_bottom_at": "zone-boundary point k = (0.5, 0, 0)", "valence_spin_splitting_meV": 0, "valence_spin_splitting_coefficient_α_eV_Å": "under 0.05", "conduction_spin_splitting_meV": 0, "conduction_spin_splitting_coefficient_α_eV_Å": "under 0.05"}, "structure": {"cell": {"a": 7.937, "b": 8.89, "c": 9.45, "alpha": 107.28, "beta": 113.2, "gamma": 95.66}, "sites": [["C", "1a", 0, 0, 0], ["C", "1a", 0.0028, 0.1871, 0.2402], ["C", "1a", 0.1255, 0.4919, 1.006], ["C", "1a", 0.155, 0.5486, 0.17], ["C", "1a", 0.1793, 0.1395, 0.2959], ["C", "1a", 0.1824, 0.027, 0.1534], ["C", "1a", 0.2371, 0.3977, 0.9579], ["C", "1a", 0.2949, 0.5067, 0.2856], ["C", "1a", 0.337, 0.9652, 0.1586], ["C", "1a", 0.3455, 0.864, 0.0056], ["C", "1a", 0.3781, 0.3571, 0.0753], ["C", "1a", 0.4048, 0.4095, 0.2388], ["C", "1a", 0.526, 0.975, 0.6854], ["C", "1a", 0.5578, 0.0937, 0.8473], ["C", "1a", 0.642, 0.7839, 0.2842], ["C", "1a", 0.6493, 0.9481, 0.3529], ["C", "1a", 0.6591, 0.5062, 0.7361], ["C", "1a", 0.6694, 0.25, 0.1175], ["C", "1a", 0.6785, 0.5952, 0.8928], ["C", "1a", 0.7177, 0.1404, 0.0041], ["C", "1a", 0.7543, 0.5765, 0.6665], ["C", "1a", 0.8056, 0.7293, 0.3373], ["C", "1a", 0.7912, 0.753, 0.9781], ["C", "1a", 0.8196, 0.0551, 0.4792], ["C", "1a", 0.8646, 0.7355, 0.7513], ["C", "1a", 0.8836, 0.8251, 0.9074], ["C", "1a", 0.8954, 0.109, 0.0716], ["C", "1a", 0.9434, 0.2993, 0.3394], ["C", "1a", 0.9765, 0.8368, 0.4582], ["C", "1a", 0.9827, -0.0002, 0.5306], ["H", "1a", 0.0295, 0.0437, 0.9127], ["H", "1a", 0.0157, 0.5223, 0.9144], ["H", "1a", 0.1034, 0.7929, 0.4991], ["H", "1a", 0.0687, 0.6242, 0.206], ["H", "1a", 0.1151, 0.083, 0.6275], ["H", "1a", 0.1753, 0.3343, 0.5198], ["H", "1a", 0.2163, 0.3558, 0.831], ["H", "1a", 0.2778, 0.736, 0.9663], ["H", "1a", 0.2704, 0.9048, 0.9052], ["H", "1a", 0.3188, 0.5476, 0.4136], ["H", "1a", 0.4037, 0.9858, 0.5859], ["H", "1a", 0.4911, 0.873, 0.0239], ["H", "1a", 0.474, 0.0936, 0.4014], ["H", "1a", 0.5102, 0.3739, 0.3277], ["H", "1a", 0.5028, 0.8508, 0.6834], ["H", "1a", 0.5086, 0.699, 0.1931], ["H", "1a", 0.571, 0.3832, 0.6696], ["H", "1a", 0.606, 0.5412, 0.9489], ["H", "1a", 0.6496, 0.9946, 0.6628], ["H", "1a", 0.7458, 0.5086, 0.5467], ["H", "1a", 0.798, 0.6011, 0.2864], ["H", "1a", 0.8232, 0.1819, 0.5347], ["H", "1a", 0.8075, 0.8213, 0.1007], ["H", "1a", 0.9347, 0.7902, 0.6944], ["O", "1a", 0.0611, 0.3776, 0.5], ["O", "1a", 0.3039, 0.1966, 0.4448], ["N", "1a", 0.4256, 0.167, 0.8617], ["N", "1a", 0.4878, 0.0091, 0.3081], ["N", "1a", 0.4913, 0.2615, 0.0262], ["N", "1a", 0.7757, 0.3307, 0.2805]], "relaxed_in": "r²SCAN+rVV10", "starting_structure": "a measured one from the Crystallography Open Database"}, "ground_state": {"method": "r²SCAN+rVV10", "program": "dft", "energy_above_hull_meV_per_atom": 189, "magnetic_order": "none"}, "notes_on_the_results": {"notes": ["Without the coupling, neither edge is a threefold level that lies clear of the other bands, so no split-off energy is given.", "Spins at the valence edge: the band's two branches lie within 1 meV of each other. Near the zone-boundary point k = (0.5, 0, −0.5) they have no splitting that is linear in k, or one with a coefficient under 0.05 eV Å.", "Spins at the conduction edge: the band's two branches lie within 1 meV of each other. Near the zone-boundary point k = (0.5, 0, 0) they have no splitting that is linear in k, or one with a coefficient under 0.05 eV Å.", "The remaining notes are on the crystal's structure and ground state.", "Its volume ends 7% smaller than in the measured structure from which it began. The calculation leaves out thermal and zero-point expansion."]}, "run_times": {"this_property": ["r²SCAN single point, 2 runs (60 atoms): 21 s (3×3×3 k-mesh) and 33 s (80 k-points) on 16 vCPUs (Intel Xeon).", "r²SCAN single point with band energies, 3 runs (60 atoms, 3×3×3 k-mesh): from 36 s (bands at 30 k-points) to 70 s (bands at 108 k-points) on 16 vCPUs (Intel Xeon), summing to 2.8 min.", "r²SCAN+SOC single point with band energies (60 atoms, 3×3×3 k-mesh, with a search for the band edges over many further k-points): 4.8 min on 16 vCPUs (Intel Xeon).", "Together these used 2.3 vCPU-hours."]}}